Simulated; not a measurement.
{"formula": "HgRe2O8", "space_group": "P-3", "property": "spin–orbit splittings at the band edges", "method": {"name": "r²SCAN with spin–orbit coupling", "program": "dft", "known_error": "In our tests on 11 semiconductors with no atom heavier than tellurium, r²SCAN's split-off energies were typically 5% under the measured ones (in Carrier and Wei, arXiv:cond-mat/0403409), while its gaps are usually too narrow, and its spin splittings have had only one test against measurement (Sakano et al., arXiv:1205.3005)."}, "notes": ["The bands, and so the gap, were made self-consistent with spin–orbit coupling, with no atom moved.", "The crystal has an inversion, which with time reversal keeps every level twofold, so no band's spins are split.", "Coordinates of k are in the reciprocal axes of the conventional cell.", "The remaining notes are on the crystal's structure and ground state.", "The gap in r²SCAN+rVV10 is typically 20 to 30% too narrow, by our tests."], "caution": "The crystal's structure or ground state is in some doubt; see the notes after the results.", "values": {"r²SCAN_gap_without_the_coupling_eV": 3.37, "r²SCAN_gap_with_the_coupling_eV": 3.29, "valence_top_at": "near k = (0.49, 0, 0.5)", "conduction_bottom_at": "near k = (0.33, 0.33, 0.33)", "valence_spin_splitting_meV": 0, "valence_spin_splitting_coefficient_α_eV_Å": 0, "conduction_spin_splitting_meV": 0, "conduction_spin_splitting_coefficient_α_eV_Å": 0}, "structure": {"cell": {"a": 5.468, "c": 7.338}, "sites": [["Hg", "1a", 0, 0, 0], ["Re", "2d", "1/3", "2/3", 0.2673], ["O", "2d", "1/3", "2/3", 0.499], ["O", "6g", 0.0439, 0.3575, 0.1878]], "relaxed_in": "r²SCAN+rVV10", "starting_structure": "a calculated one, made by putting other elements into a structure from the Materials Project or the Crystallography Open Database and relaxing it with the learned potential PET-OMat"}, "ground_state": {"method": "r²SCAN+rVV10", "program": "dft", "energy_above_hull_meV_per_atom": 40, "magnetic_order": "none"}, "notes_on_the_results": {"notes": ["Without the coupling, neither edge is a threefold level that lies clear of the other bands, so no split-off energy is given.", "The remaining notes are on the crystal's structure and ground state.", "The crystal's relaxation moved far from the starting structure.", "The crystal lies 40 meV per atom above another structure of this formula, one built by analogy with a form of PbRe₂O₈, in space group P31m."]}, "run_times": {"this_property": ["r²SCAN single point, 2 runs (11 atoms): 10 s (48 k-points) and 14 s (192 k-points) on 4 vCPUs (Intel Xeon).", "r²SCAN single point with band energies, 3 runs (11 atoms, 48 k-points): from 7 s (bands at 19 k-points) to 22 s (bands at 53 k-points) on 4 vCPUs (Intel Xeon), summing to 48 s.", "r²SCAN+SOC single point with band energies (11 atoms, 48 k-points, with a search for the band edges over many further k-points): 7 s on 16 vCPUs (AMD EPYC).", "Together these used 6.7 vCPU-minutes."]}}